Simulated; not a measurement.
{"formula": "Ba2PbAs2O6", "space_group": "R-3m", "property": "refractive index and optical absorption", "method": {"name": "r²SCAN by independent particles, moved to HSE06's gap, without excitons, local fields, phonons or spin–orbit coupling", "program": "dft", "known_error": "In our tests on 54 crystals with direct gaps over 1.2 eV, it missed the refractive index measured below the gap by 3% on average, while Abbe numbers were about a quarter too high, and absorption near the edge was often only half the measured."}, "notes": ["If p, d or f levels of Pb form a band edge, spin–orbit coupling mixes them, which can brighten a weak or forbidden transition, though not one that parity forbids, and can shrink the spread between polarisations.", "The onsets share the error of HSE06's gap. In our tests on 56 compounds of Tl, Pb or Bi, HSE06 without spin–orbit coupling missed the measured gap by 0.5 eV on average, and was usually too wide.", "Coordinates of k are in the reciprocal axes of the conventional cell.", "The remaining notes are on the crystal's structure and ground state.", "The gap in r²SCAN is typically 20 to 30% too narrow, by our tests.", "With spin–orbit coupling a gap in r²SCAN is usually too narrow, so it needn't be nearer the real one than the gap without."], "caution": "Some of these results are doubtful; see the notes after them.", "structure": {"cell": {"a": 5.777, "c": 19.78}, "sites": [["Ba", "6c", 0, 0, 0.2035], ["Pb", "3a", 0, 0, 0], ["As", "6c", 0, 0, 0.3896], ["O", "18h", 0.1581, 0.8419, 0.5717]], "relaxed_in": "r²SCAN", "starting_structure": "a calculated one from the Alexandria database"}, "values": {"refractive_index_at_long_wavelengths": 2.05, "electronic_permittivity": 4.22, "refractive_index_at_589_nm": 2.12, "refractive_index_at_589_nm_by_polarisation": {"across c": 2.14, "along c": 2.08}, "birefringence_at_long_wavelengths": 0.045, "birefringence_at_589_nm": 0.057, "abbe_number": 22, "onset_of_direct_absorption_at_1_per_μm_eV": 4.12, "onset_above_band_gap_eV": 0.4, "onset_of_direct_absorption_at_10_per_μm_eV": 4.26, "direct_absorption_at_589_nm_per_μm": 0, "efficiency_of_an_ideal_solar_cell_0.5_μm_thick_by_direct_absorption_percent": 0.0}, "ground_state": {"method": "r²SCAN", "program": "dft", "energy_above_hull_meV_per_atom": 80, "magnetic_order": "none"}, "notes_on_the_results": {"notes": ["Every transition is moved up by 0.71 eV, which makes the least direct gap 4.00 eV, as in HSE06. The band gap in HSE06 is 3.72 eV, and without phonons nothing is absorbed between the two.", "The transition across r²SCAN's least direct gap, at the zone-boundary point k = (0.5, 0, 0.5), is weak: its Kane energy 2|p|²/m is 0.04 eV, as a mean over polarisations (0.06 across c and 0.00 along c). No transition at that point up to 3.0 eV higher has a mean Kane energy of 1 eV.", "Some polarisation reaches 1 per μm at 4.09 eV, and at 4.21 eV all of them do, a spread of 0.12 eV. By axis, it is first reached at 4.09 eV across c and 4.21 eV along c.", "Up to 11 eV, the mean ε₂, smoothed by 0.1 eV, has peaks of 3.4 at 4.8 eV, 4.8 at 7.4 eV, 5.1 at 8.6 eV and 3.7 at 10.0 eV.", "Spin–orbit coupling, which is left out, narrows the least direct gap by 0.17 eV, and may move the onsets by as much."]}, "run_times": {"this_property": ["HSE06 single point with band energies (11 atoms, 4×4×4 k-mesh, bands at 2 k-points): 10 s on 16 vCPUs (AMD EPYC).", "r²SCAN single point with independent-particle optics (11 atoms, 108 k-points, 99 bands, k·p interpolation between the k-points): 38 s on 4 vCPUs (Intel Xeon).", "r²SCAN single point with independent-particle optics (11 atoms, 108 k-points, 1 k-point for the optics, 30 empty bands): 11 s on 4 vCPUs (Intel Xeon).", "Together these used 5.9 vCPU-minutes."]}}